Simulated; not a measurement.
{"formula": "Y4Si2O7S3", "space_group": "I4_1/amd", "property": "self-trapping of a carrier as a small polaron", "of": {"carrier": "electron"}, "method": {"name": "r²SCAN supercell at one k-point, searched from several distortions in PBEsol, with the carrier's self-interaction avoided by taking its energy from an orbital of the distorted, neutral cell and its forces from a run with a twentieth of it", "program": "VASP 6.6.1, with our DFT code for the permittivities", "known_error": "In 34 cases in oxides and halides, of which only three were free holes, it agreed with measurement on whether a carrier traps itself."}, "notes": ["A starting distortion around a single atom was calculated for Y, and for no other element.", "Only a few of the crystal's bonds and sites were distorted, so a trap elsewhere isn't ruled out.", "The remaining notes are on the crystal's structure and ground state.", "The gap in r²SCAN is typically 20 to 30% too narrow, by our tests."], "values": {"trapping_energy_eV": 0.0}, "structure": {"origin_choice": 2, "cell": {"a": 11.674, "c": 13.638}, "sites": [["Y", "16g", 0.1718, 0.4218, 0.875], ["Y", "16h", 0, 0.0136, 0.3409], ["Si", "16h", 0, 0.1249, 0.0961], ["O", "8e", 0, 0.25, 0.1482], ["O", "16h", 0, 0.0178, 0.1738], ["O", "32i", 0.1224, 0.1089, 0.0415], ["S", "4a", 0, 0.75, 0.125], ["S", "4b", 0, 0.25, 0.375], ["S", "16f", 0.3535, 0, 0]], "relaxed_in": "r²SCAN", "starting_structure": "a measured one from the Crystallography Open Database"}, "ground_state": {"method": "r²SCAN", "program": "our DFT code", "energy_above_hull_meV_per_atom": 0, "magnetic_order": "none"}, "notes_on_the_results": {"notes": ["The supercell has 64 atoms, and its images lie 10.7 Å apart. In that cell, at one mean-value k-point, away from Γ, VASP relaxed three starting distortions with PBEsol, in which none bound the electron, and then the likeliest of them with r²SCAN. In r²SCAN, at that k-point, the undistorted cell's lowest empty orbital is 90% on Y and 6% on O, counting only what lies within spheres about the atoms, which would miss much of it if it is s-like.", "No self-trapped electron was found. From the likeliest starting structure it spread too far to count as localised in both functionals, even when the forces that it exerts on the atoms were artificially increased. So the trapping energy is given as 0. A large polaron, wider than the cell, isn't ruled out."]}, "run_times": {"this_property": ["Our DFT code, r²SCAN single point (64 atoms, 16 k-points): 24 s on 4 vCPUs (Intel Xeon 6975P-C).", "Our DFT code, r²SCAN DFPT Γ-point phonons, permittivity and Born charges with their ground state (64 atoms, 16 k-points, further k-points of its own for the field's response): 3.7 min on 16 vCPUs (AMD EPYC).", "pydefect, finite-size charge corrections: 2 s on 4 vCPUs (AMD EPYC)."]}}